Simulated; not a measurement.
{"material": "amorphous SiO₂/largely crystalline HfO₂ with an oxide layer of 75% Nb and 25% Y", "family": "dipole layers between amorphous silica and largely crystalline hafnia", "design": {"dopant": "Y", "codopant": "Nb", "share": 75}, "added_cations_1e14_per_cm2": {"Nb": 5.44, "Y": 1.81}, "method": "Learned potentials made this structure. NEP89 quenched the two films, and PET-MAD relaxed them, and then, with every mass set to 25 u, melted the middle of the stack at 5000 K, held it at 3200 K for 4.5 ps, cooled it to 1400 K in 9 ps and then to 100 K, and relaxed it. r²SCAN at 500 eV (PAW, Γ point, dipole correction) then relaxed it for up to 12 steps, towards 0.12 eV/Å. Atoms tagged 0 stayed where the potentials put them, and those tagged 2 moved as one body. The undoped stacks' and crystalline oxides' values were calculated beforehand in the DFT code, with the same PAW files. A threshold shift is the vacuum step of a blank, which is the same stack with a layer of HfO₂, less this stack's.", "check_against_measurements": "This method missed its check: for six elements, differences between mean shifts were 0.32 V off, where 0.25 was allowed and predicting no change gives 0.44. That supports a large change's direction, and not its size. The other quantities are unchecked. No measured shift was compared for Nb. Measured with Y alone, in other stacks: −0.14 V for 0.1 nm of its oxide, and −0.22 V for 0.7 nm (Zheng et al., IEEE Transactions on Electron Devices, 2022).", "limits": "There is no silicon channel, gate metal or fixed charge, and the layer was put at the interface by hand. The potentials have no explicit long-range electrostatics. PET-MAD's energies favour large dipoles more than r²SCAN's do, so it probably exaggerates differences between layers. The slab's free faces can set its gap. The melt's height is fixed by an assumed volume for each oxide, which the added thickness mostly repeats.", "note": "This is one small glass. Its step scatters from glass to glass by 0.6 to 1.2 V, depending on the layer, so only the mean of many is a prediction. A state's shares are as the DFT code divides it among the atoms, and another division would give other shares.", "zero_of_the_shifts": "The blank only adds HfO₂ to HfO₂, which should shift nothing, yet its vacuum step lies 0.26 ± 0.05 V from that of the stack with no layer, for an unknown cause. So the zero of these shifts is unsure by about that much, and those from the blank were mostly more negative than the measured ones. This layer's mean shift is negative from the blank and positive from the stack with no layer, so the calculation doesn't show which way it moves a threshold.", "threshold_shift_of_all_cells_V": {"mean": -0.268, "standard_error": 0.062, "cells": 126, "mean_from_the_stack_with_no_layer": 0.007}, "r2SCAN": {"vacuum_step_hafnia_less_silica_eV": 0.199, "slab_gap_eV": 2.546, "highest_filled_state_shares": {"O": 0.95, "Si": 0.0, "Hf": 0.05, "Nb": 0.0, "Y": 0.0}, "lowest_empty_state_shares": {"O": 0.31, "Si": 0.0, "Hf": 0.04, "Nb": 0.64, "Y": 0.0}, "threshold_shift_V": -1.748, "largest_force_left_eV_per_angstrom": 0.094, "dopants": {"Nb": {"effective_coordination_number": 4.29, "oxygen_bond_angstrom": 1.902, "share_of_its_oxygens_on_Si": 0.19, "share_of_its_oxygens_on_Hf": 0.65}, "Y": {"effective_coordination_number": 6.49, "oxygen_bond_angstrom": 2.333, "share_of_its_oxygens_on_Si": 0.25, "share_of_its_oxygens_on_Hf": 0.5}}, "Si_O_Si_bridges": 43, "oxygens_on_one_Si": 10, "O_O_bonds": 0}, "structure_from_the_learned_potentials": {"cell_angstrom": [10.5, 10.5, 30.0], "elements": "O O Si O O O O O O O Si O O O Si Si O O Si Si O O Si Si O O Si O Si Si O Si Si Si Si Si O Si Si O Si O Si O O O O O Si O O O O O O Si O O O O O O O Si O O Si O O O O O Hf O O Hf O O O O O Hf Hf Hf O Hf O O O O Hf O O O Hf O O Hf Hf O O O O O O O Hf O O O Hf Hf Hf O O O O O O O O Hf O O O Hf Hf Hf O Hf O Hf O O Hf O O O O Hf Hf Hf O O O O O Nb O O O O Y Nb O O O O O O Nb Nb Nb O O O O Y O Nb", "tags": "01011101001011010000100101111100011100000000010100001111011111011111100021121221221111222221221111221121121221112112212122112112122221121122122111111111111111111111111111", "positions_angstrom": [[8.918, 8.432, 8.505], [3.231, 10.494, 12.389], [9.775, 1.052, 7.271], [7.969, 10.2, 10.303], [9.574, 8.184, 11.173], [5.571, 0.508, 11.173], [4.837, 8.443, 8.103], [2.079, 5.151, 14.8], [6.283, 1.078, 8.719], [0.777, 1.049, 6.684], [7.49, 5.442, 12.681], [5.702, 6.305, 5.675], [0.783, 0.398, 11.161], [4.784, 6.678, 10.072], [7.134, 6.383, 6.547], [1.594, 10.285, 12.417], [3.78, 4.45, 5.42], [2.109, 9.531, 5.559], [1.842, 8.138, 6.401], [5.511, 2.351, 8.073], [6.085, 6.083, 12.149], [2.535, 3.349, 7.374], [4.111, 5.93, 6.07], [8.636, 3.452, 10.572], [6.579, 3.515, 7.85], [1.304, 8.708, 12.447], [0.37, 1.524, 10.095], [2.877, 5.933, 12.241], [10.361, 7.946, 12.599], [8.451, 8.648, 10.068], [4.159, 5.885, 7.694], [8.142, 3.76, 7.573], [2.794, 3.078, 8.943], [8.361, 2.549, 18.899], [2.949, 4.408, 11.626], [1.661, 5.531, 13.302], [8.94, 2.442, 6.972], [2.239, 0.499, 6.257], [9.228, 8.556, 6.914], [8.087, 7.658, 6.145], [5.133, 6.892, 8.538], [8.111, 5.044, 6.548], [3.501, 2.99, 6.109], [4.367, 2.756, 9.142], [4.866, 2.257, 6.599], [10.068, 2.72, 10.838], [2.849, 6.98, 5.752], [8.407, 4.709, 11.553], [3.508, 9.333, 8.432], [3.264, 0.193, 7.538], [6.653, 6.576, 8.089], [2.259, 8.384, 7.97], [7.119, 7.802, 10.448], [0.361, 6.44, 13.011], [4.239, 3.603, 12.196], [4.364, 9.948, 11.352], [0.204, 7.961, 6.457], [2.621, 4.286, 10.054], [7.479, 2.3, 10.727], [3.327, 0.227, 18.382], [5.018, 8.562, 11.886], [0.996, 0.492, 13.76], [8.663, 4.085, 9.083], [6.856, 0.879, 10.24], [3.536, 9.722, 9.981], [10.033, 3.558, 14.831], [5.767, 7.308, 11.189], [1.775, 1.957, 9.442], [10.126, 6.213, 16.298], [9.102, 10.183, 6.662], [2.8, 1.732, 5.326], [9.939, 0.973, 8.891], [10.327, 8.038, 24.247], [6.249, 0.098, 18.99], [9.11, 2.564, 20.334], [6.827, 2.79, 24.249], [1.629, 5.38, 21.024], [1.58, 4.083, 24.621], [3.327, 1.314, 22.86], [0.502, 8.267, 19.431], [10.325, 9.289, 22.663], [3.327, 2.788, 24.247], [5.223, 1.866, 18.52], [10.301, 10.021, 20.151], [0.273, 5.852, 18.85], [9.722, 7.476, 17.942], [8.577, 1.644, 24.674], [3.327, 6.565, 22.862], [6.828, 6.564, 22.861], [8.575, 9.333, 24.621], [8.577, 5.452, 23.149], [8.564, 9.106, 18.841], [10.328, 6.567, 22.858], [1.576, 1.642, 24.672], [1.752, 1.945, 18.027], [8.54, 10.411, 21.051], [3.316, 8.431, 19.605], [10.256, 4.261, 20.297], [3.327, 8.039, 24.248], [5.076, 1.642, 24.673], [1.551, 0.101, 21.052], [5.758, 0.88, 16.639], [10.326, 1.316, 22.861], [5.175, 10.304, 21.138], [6.485, 7.502, 20.255], [5.078, 6.892, 24.673], [7.63, 8.239, 14.547], [6.826, 9.288, 22.665], [10.326, 4.039, 22.667], [8.074, 6.324, 18.381], [6.887, 9.385, 20.54], [7.444, 10.053, 17.401], [6.828, 8.037, 24.248], [3.146, 5.181, 18.976], [7.897, 4.609, 16.238], [5.073, 4.083, 24.622], [8.573, 4.084, 24.623], [4.068, 2.068, 20.162], [6.827, 1.315, 22.861], [4.815, 4.243, 15.305], [8.579, 6.892, 24.674], [5.077, 0.202, 23.148], [5.62, 5.543, 17.932], [1.486, 3.089, 19.714], [3.327, 4.038, 22.663], [3.29, 3.933, 20.552], [6.735, 5.616, 19.943], [1.576, 0.203, 23.146], [5.022, 5.039, 20.909], [5.077, 5.453, 23.149], [5.076, 9.332, 24.622], [8.575, 0.204, 23.148], [6.826, 4.037, 22.665], [8.319, 1.275, 17.925], [3.371, 10.256, 20.415], [1.575, 9.333, 24.619], [8.552, 5.295, 20.872], [6.79, 3.111, 19.0], [3.327, 9.287, 22.664], [10.327, 2.788, 24.249], [2.012, 6.749, 19.463], [1.576, 5.453, 23.149], [1.576, 6.892, 24.673], [0.27, 8.854, 16.597], [8.047, 8.038, 16.512], [0.903, 1.106, 16.201], [0.408, 0.683, 18.758], [4.955, 0.457, 15.009], [6.307, 6.828, 15.163], [6.936, 4.21, 13.569], [3.69, 1.87, 14.554], [2.795, 7.219, 17.393], [1.53, 2.666, 14.608], [6.94, 6.098, 16.766], [3.698, 2.768, 17.578], [5.52, 8.61, 17.436], [6.123, 1.668, 13.987], [6.124, 9.56, 14.413], [8.234, 6.718, 13.324], [9.645, 8.776, 13.85], [3.744, 8.866, 17.494], [10.447, 10.16, 15.401], [9.89, 4.411, 16.422], [9.395, 3.681, 18.246], [8.629, 10.4, 15.636], [1.294, 3.61, 16.837], [1.621, 3.948, 12.587], [3.326, 4.93, 16.778], [3.57, 9.733, 15.805], [5.284, 3.329, 13.818]]}, "structure_after_r2SCAN": {"cell_angstrom": [10.5, 10.5, 30.0], "elements": "O O Si O O O O O O O Si O O O Si Si O O Si Si O O Si Si O O Si O Si Si O Si Si Si Si Si O Si Si O Si O Si O O O O O Si O O O O O O Si O O O O O O O Si O O Si O O O O O Hf O O Hf O O O O O Hf Hf Hf O Hf O O O O Hf O O O Hf O O Hf Hf O O O O O O O Hf O O O Hf Hf Hf O O O O O O O O Hf O O O Hf Hf Hf O Hf O Hf O O Hf O O O O Hf Hf Hf O O O O O Nb O O O O Y Nb O O O O O O Nb Nb Nb O O O O Y O Nb", "tags": "01011101001011010000100101111100011100000000010100001111011111011111100021121221221111222221221111221121121221112112212122112112122221121122122111111111111111111111111111", "positions_angstrom": [[8.918, 8.432, 8.505], [3.213, 10.484, 12.396], [9.775, 1.052, 7.271], [7.96, 10.209, 10.296], [9.549, 8.196, 11.157], [5.557, 0.503, 11.167], [4.837, 8.443, 8.103], [2.029, 5.175, 14.761], [6.283, 1.078, 8.719], [0.777, 1.049, 6.684], [7.469, 5.442, 12.679], [5.702, 6.305, 5.675], [0.789, 0.397, 11.148], [4.768, 6.68, 10.064], [7.134, 6.383, 6.547], [1.568, 10.292, 12.428], [3.78, 4.45, 5.42], [2.109, 9.531, 5.559], [1.842, 8.138, 6.401], [5.511, 2.351, 8.073], [6.073, 6.074, 12.112], [2.535, 3.349, 7.374], [4.111, 5.93, 6.07], [8.632, 3.455, 10.576], [6.579, 3.515, 7.85], [1.263, 8.718, 12.458], [0.37, 1.528, 10.093], [2.827, 5.965, 12.207], [10.31, 7.965, 12.599], [8.432, 8.657, 10.06], [4.159, 5.885, 7.694], [8.142, 3.76, 7.573], [2.794, 3.078, 8.943], [8.25, 2.59, 18.841], [2.909, 4.438, 11.601], [1.614, 5.557, 13.269], [8.94, 2.442, 6.972], [2.239, 0.499, 6.257], [9.228, 8.556, 6.914], [8.087, 7.658, 6.145], [5.133, 6.892, 8.538], [8.111, 5.044, 6.548], [3.501, 2.99, 6.109], [4.367, 2.756, 9.142], [4.866, 2.257, 6.599], [10.063, 2.72, 10.833], [2.849, 6.98, 5.752], [8.398, 4.712, 11.553], [3.508, 9.333, 8.432], [3.264, 0.193, 7.538], [6.653, 6.576, 8.089], [2.259, 8.384, 7.97], [7.088, 7.823, 10.423], [0.308, 6.456, 12.98], [4.195, 3.637, 12.17], [4.347, 9.947, 11.354], [0.204, 7.961, 6.457], [2.601, 4.305, 10.022], [7.473, 2.304, 10.724], [3.21, 0.262, 18.348], [4.995, 8.556, 11.88], [0.956, 0.515, 13.746], [8.663, 4.085, 9.083], [6.846, 0.884, 10.245], [3.526, 9.725, 9.978], [9.96, 3.63, 14.79], [5.751, 7.312, 11.18], [1.775, 1.96, 9.439], [10.02, 6.276, 16.251], [9.102, 10.183, 6.662], [2.8, 1.732, 5.326], [9.939, 0.973, 8.891], [10.201, 8.051, 24.205], [6.138, 0.152, 18.948], [9.0, 2.589, 20.276], [6.701, 2.803, 24.208], [1.508, 5.417, 20.978], [1.454, 4.096, 24.58], [3.201, 1.328, 22.818], [0.361, 8.306, 19.391], [10.2, 9.302, 22.622], [3.201, 2.802, 24.206], [5.12, 1.912, 18.489], [10.174, 10.067, 20.111], [0.149, 5.888, 18.795], [9.589, 7.519, 17.914], [8.451, 1.657, 24.632], [3.201, 6.579, 22.82], [6.702, 6.578, 22.82], [8.45, 9.346, 24.58], [8.452, 5.466, 23.107], [8.432, 9.145, 18.787], [10.202, 6.58, 22.816], [1.45, 1.655, 24.63], [1.639, 1.998, 18.002], [8.411, 10.445, 21.002], [3.16, 8.477, 19.551], [10.131, 4.289, 20.26], [3.201, 8.052, 24.207], [4.951, 1.656, 24.631], [1.416, 0.126, 21.014], [5.629, 0.922, 16.603], [10.201, 1.329, 22.819], [5.045, 10.336, 21.088], [6.372, 7.54, 20.21], [4.952, 6.906, 24.632], [7.543, 8.273, 14.522], [6.7, 9.301, 22.623], [10.2, 4.053, 22.625], [7.949, 6.348, 18.337], [6.756, 9.429, 20.506], [7.32, 10.096, 17.361], [6.702, 8.051, 24.207], [3.023, 5.222, 18.94], [7.801, 4.647, 16.203], [4.947, 4.096, 24.58], [8.448, 4.098, 24.582], [3.948, 2.113, 20.109], [6.701, 1.329, 22.82], [4.773, 4.27, 15.294], [8.454, 6.905, 24.632], [4.951, 0.215, 23.107], [5.487, 5.584, 17.873], [1.37, 3.13, 19.672], [3.201, 4.052, 22.622], [3.175, 3.976, 20.522], [6.619, 5.66, 19.906], [1.45, 0.216, 23.104], [4.904, 5.068, 20.859], [4.951, 5.466, 23.108], [4.95, 9.346, 24.58], [8.45, 0.217, 23.107], [6.701, 4.051, 22.624], [8.195, 1.315, 17.865], [3.236, 10.292, 20.386], [1.449, 9.346, 24.578], [8.435, 5.332, 20.823], [6.685, 3.166, 18.943], [3.201, 9.3, 22.623], [10.201, 2.802, 24.208], [1.881, 6.783, 19.417], [1.45, 5.466, 23.108], [1.45, 6.906, 24.632], [0.158, 8.912, 16.577], [7.927, 8.058, 16.473], [0.778, 1.169, 16.164], [0.299, 0.722, 18.715], [4.827, 0.481, 14.984], [6.226, 6.854, 15.092], [6.894, 4.215, 13.551], [3.607, 1.932, 14.521], [2.662, 7.26, 17.35], [1.447, 2.715, 14.596], [6.824, 6.126, 16.72], [3.587, 2.808, 17.532], [5.377, 8.644, 17.406], [6.026, 1.683, 13.968], [6.034, 9.594, 14.422], [8.195, 6.736, 13.305], [9.577, 8.805, 13.824], [3.603, 8.906, 17.46], [10.346, 10.21, 15.379], [9.798, 4.475, 16.385], [9.29, 3.716, 18.193], [8.523, 10.42, 15.585], [1.191, 3.662, 16.8], [1.574, 3.982, 12.547], [3.252, 4.965, 16.763], [3.433, 9.788, 15.766], [5.226, 3.356, 13.81]]}, "run_times": ["melt and quench of 2 cells with the learned potential PET-MAD, 64 runs (170 atoms): 3,307 to 7,091 s each on 4 vCPUs (AMD EPYC, Intel Xeon).", "r²SCAN relaxation, 127 runs (170 atoms): 112 to 1,051 s each on 16 vCPUs (AMD EPYC, Intel Xeon).", "HSE06 single point, 4 runs (170 atoms): 429 to 949 s each on 16 vCPUs (AMD EPYC, Intel Xeon)."]}